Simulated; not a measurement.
{"formula": "BiMg2MnO6", "space_group": "R3", "property": "magnetic ordering temperature, exchange couplings and magnons", "method": {"name": "r²SCAN linear response, with a classical Monte Carlo", "program": "The DFT code and UppASD 6.0.2", "known_error": "On insulators it came within a fifth of the measured ordering temperature for 10 of 16 in our first test, but within a quarter for only 3 of 11 in a second, where it gave 0.5 to 5 times the measured one."}, "notes": ["The spins are turned slightly, with all the electrons free to relax, and the energy is mapped on E = −Σ J e·e over pairs of unit vectors, so a positive J favours parallel spins.", "The response is on a k-mesh of 343 points, with 112 empty bands and a smearing of 0.05 eV.", "The response leaves out the U with which the crystal was relaxed.", "The Curie–Weiss temperature is much rougher than an ordering temperature, and can have the wrong sign where couplings compete.", "A coupling's neighbours are the number of such pairs that an atom of its first site has, on average.", "With the same couplings, quantum spins S would have mean-field and Curie–Weiss temperatures (S + 1)/S times as large as these classical ones.", "For Cr, Mn, Fe and Ni, r²SCAN's couplings are about 1.1 to 1.7 times too strong (judging by Alaei et al., arXiv:2504.15764). Classical spins order too low, which partly hides that in the temperature.", "An element's sites are numbered as they come in the structure.", "The values leave out spin–orbit coupling.", "The remaining notes are on the crystal's structure and ground state.", "In our tests on oxides, the gap in r²SCAN with a U missed measured ones by 0.5 eV on average, and was about as often too wide as too narrow.", "r²SCAN+U can choose the wrong magnetic order, or give one to a crystal that really has none."], "caution": "Some of these results are doubtful; see the notes after them.", "structure": {"cell": {"a": 5.222, "c": 14.027}, "sites": [["Bi", "3a", 0, 0, 0], ["Mg", "3a", 0, 0, 0.21], ["Mg", "3a", 0, 0, 0.7215], ["Mn", "3a", 0, 0, 0.515], ["O", "9b", -0.0018, 0.6427, 0.7835], ["O", "9b", 0.0681, 0.3748, 0.2736]], "relaxed_in": "r²SCAN+U (U = 1.7 eV on Mn)", "starting_structure": "a calculated one from the Alexandria database"}, "values": {"curie_temperature_K": 283, "mean_field_temperature_K": 342, "curie_weiss_temperature_K": 342, "model_keeps_the_order": true, "magnon_bandwidth_meV": 120, "spin_wave_stiffness_meV_Å2": 478, "exchange_stiffness_pJ_per_m": 3.5, "mean_spins_with_what_they_induce_μB": {"Mn": 1.99}, "chief_couplings": [{"pair": "Mn–Mn", "distance_Å": 5.22, "neighbours": 6, "J_meV": 5.01}, {"pair": "Mn–Mn", "distance_Å": 5.56, "neighbours": 6, "J_meV": 7.13}, {"pair": "Mn–Mn", "distance_Å": 7.63, "neighbours": 6, "J_meV": 3.12}]}, "ground_state": {"method": "r²SCAN+U", "program": "dft", "energy_above_hull_meV_per_atom": 110, "magnetic_order": "ferromagnetic"}, "notes_on_the_results": {"notes": ["In this calculation it is an insulator, with a gap of 0.12 eV. That is judged on a k-mesh, between whose points so narrow a gap may close. The moment on O2 (0.15 μB) counts as induced, and not as a spin.", "All of one atom's couplings add up to: Mn +88.4 meV. The model fades them out between 7 and 14 Å, and each sum is of the faded ones, though the chief couplings are given whole.", "In the model this order is stable against every small turn, so no spiral, canting or other order lies lower.", "The magnons are from linear spin-wave theory without anisotropy. Their stiffness is the geometric mean of three principal values that run from 410 to 650 meV Å².", "In our tests this response put near neighbours' couplings up to about 4 meV too far in favour of the order that it started from. With couplings as weak as these, that can decide whether the order is stable, and raise its temperature and its magnons' energies and speeds."]}, "run_times": {"this_property": ["r²SCAN single point (10 atoms, 5×5×5 k-mesh, spin-polarised, light settings): 23 s on 4 vCPUs (AMD EPYC).", "r²SCAN single point with exchange couplings (10 atoms, 7×7×7 k-mesh, spin-polarised): 1.8 min on 16 vCPUs (AMD EPYC).", "UppASD, classical Heisenberg Monte Carlo temperature scan with the model's ground state and spin waves (1 spin and 54 couplings per cell, supercells of some thousands of spins): 19 s on 16 vCPUs (Intel Xeon).", "Together these used 36 vCPU-minutes."]}}